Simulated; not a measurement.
{"formula": "Y4GaTe3", "space_group": "P2/c", "property": "relaxed structure and formation energy", "method": {"name": "r²SCAN+rVV10", "program": "dft"}, "notes": ["A learned potential took the relaxation's first steps, and DFT finished it. No distortion of lower symmetry was looked for, except any that an order of spins or orbitals brings, so the crystal may be unstable against one.", "The values with spin–orbit coupling rest on a further run, with no atom moved. All the others leave it out.", "The hull is built from a list of measured and predicted phases of these elements, in the same method. Most of those were relaxed by a learned potential and then loosely by DFT, which in a few left the potential's cell as it was.", "In our tests the cohesive energies of 22 transition metals missed by 0.4 eV per atom on average, and a compound carries its elements' errors in proportion.", "The states at the Fermi level are averaged over about 0.1 eV.", "A label such as Y1 counts that element's sites, in the structure's order.", "The formation energy is relative to hcp Y (ferromagnetic in r²SCAN+rVV10, unlike the real metal; the moments lower that metal by about 40 meV per Y atom), α-Ga and trigonal Te.", "Our list of phases has no other structure of this formula, so none was compared."], "structure": {"cell": {"a": 7.511, "b": 8.646, "c": 7.437, "beta": 109.29}, "sites": [["Y", "4g", 0.2266, 0.114, 0.0016], ["Y", "4g", 0.2334, 0.3538, 0.4813], ["Ga", "2e", 0, 0.1228, 0.25], ["Te", "2e", 0, 0.6217, 0.25], ["Te", "2f", 0.5, 0.3807, 0.25], ["Te", "2f", 0.5, 0.8748, 0.25]], "relaxed_in": "r²SCAN+rVV10", "before_relaxation": {"source": "a calculated one from the Alexandria database", "space_group": "P2/c", "cell": {"a": 7.543, "b": 8.707, "c": 7.474, "beta": 109.35}, "sites": [["Y", "4g", 0.2281, 0.1146, 0.0018], ["Y", "4g", 0.2334, 0.354, 0.4814], ["Ga", "2e", 0, 0.1218, 0.25], ["Te", "2e", 0, 0.6219, 0.25], ["Te", "2f", 0.5, 0.3811, 0.25], ["Te", "2f", 0.5, 0.8748, 0.25]]}}, "values": {"formation_energy_eV_per_atom": -1.428, "energy_above_hull_meV_per_atom": 0, "cohesive_energy_eV_per_atom": 4.92, "band_gap_eV": 0.0, "states_at_fermi_level_per_eV_per_atom": 0.3, "unenhanced_sommerfeld_coefficient_mJ_per_K2_per_mol_of_atoms": 0.71, "density_g_per_cm3": 5.89, "volume_Å3_per_atom": 28.49, "magnetic_order": "none", "formation_energy_with_spin_orbit_eV_per_atom": -1.422, "band_gap_with_spin_orbit_eV": 0.0, "states_at_fermi_level_with_spin_orbit_per_eV_per_atom": 0.3, "dimensions_of_bonding": 3, "is_polar": false, "nearest_neighbours_Å": {"Y–Ga": 2.83, "Y–Te": 3.04}, "neighbours": {"Y1": "2 Ga at 2.90 and 2.91 Å and 4 Te at 3.07 to 3.23 Å", "Y2": "1 Ga at 2.83 Å and 5 Te at 3.04 to 3.26 Å", "Ga": "6 Y (2 at 2.83, 2 at 2.90 and 2 at 2.91 Å) [octahedron, angles 85 to 93°]", "Te1": "6 Y (4 at 3.07 and 2 at 3.09 Å)", "Te2": "6 Y (2 at 3.05, 2 at 3.23 and 2 at 3.26 Å)", "Te3": "6 Y (2 at 3.04, 2 at 3.07 and 2 at 3.20 Å)"}, "shortest_distances_of_other_pairs_Å": {"Y–Y": 3.93}, "lowest_mixture_of_other_formulas": [{"formula": "Y6GaTe5", "space_group": "C2/m", "share_of_atoms": 0.9, "formation_energy_eV_per_atom": -1.497, "structure_is_from": "Alexandria"}, {"formula": "YGa", "space_group": "Cmcm", "share_of_atoms": 0.1, "formation_energy_eV_per_atom": -0.773, "structure_is_from": "the Materials Project"}], "energy_above_that_mixture_meV_per_atom": -3}, "notes_on_the_results": {"notes": ["Through its 4 Te, Y1 shares edges with 5 Y, and corners with 10 Y (Y–Te–Y 82 to 177°). Through its 5 Te, Y2 shares edges with 8 Y, and corners with 9 Y (Y–Te–Y 82 to 177°). That count leaves out Ga.", "The relaxed crystal is itself among the listed phases, one from Alexandria.", "No lower state came from starting with parallel spins.", "Its electrons could fill whole bands, but these overlap the next by at least 1.05 eV."], "on_the_method": {"known_error": "On compounds with a large volume per atom in our tests, it missed measured formation enthalpies by 0.06 eV per atom and volumes by 1.7% on average. Its competing phases and elements may have used any of our builds. Put on one zero, their energies agreed within 0.13 meV per atom in nine of ten, but about one magnetic run in fifty ended in another state."}}, "run_times": {"relaxation_and_ground_state": ["The learned potential PET-MAD, first guess at the structure, which DFT may not use (16 atoms): 12 s on 4 vCPUs (AMD EPYC).", "r²SCAN+rVV10 single point, 5 runs (16 atoms): from 8 s (72 k-points, light settings) to 18 s (192 k-points) on 16 vCPUs (AMD EPYC), summing to 67 s.", "r²SCAN+rVV10 relaxation (16 atoms, 90 k-points, 5 steps): 24 s on 16 vCPUs (AMD EPYC).", "r²SCAN+rVV10 single point with band energies (16 atoms, 120 k-points, bands at 171 k-points): 28 s on 16 vCPUs (AMD EPYC).", "r²SCAN+rVV10 single point with density of states (16 atoms, 40 k-points, 320-point k-mesh for the density of states): 19 s on 16 vCPUs (AMD EPYC).", "r²SCAN+rVV10+SOC single point with density of states (16 atoms, 40 k-points, 320-point k-mesh for the density of states): 62 s on 16 vCPUs (AMD EPYC).", "Together these used 54 vCPU-minutes."]}}